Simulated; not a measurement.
{"step": "SiFI3* → SiI3* + F*", "face": "CoSi₂(110)", "about": "Part of a network of reactions for the thermal atomic layer deposition of CoSi2 on itself. The slab was cut from the crystal at rev-vdW-DF2's lattice (a = 5.349 Å), and is 7.6 Å thick, with its lowest 60% of atoms held and Co and Si outermost. In rev-vdW-DF2 its surface energy is 16% above that of the lowest face that was tried, (111), at chemical potentials midway between those of the film's equilibria with its two neighbouring solids. In rev-vdW-DF2's tests of this slab with Cl, CO and an adatom, a finer k-mesh than the energies' moved an energy of adsorption by up to 0.03 eV (1.8%), a wider cell (where the site was the same) by 0.02 eV (1.3%), and more held layers by 0.03 eV (1.8%), where the percentages are of those energies' mean size.", "method": "Plane-wave PAW DFT in our DFT code. rev-vdW-DF2 made the structures and vibrations, from starts that learned potentials proposed, and r²SCAN+rVV10, optB88-vdW and RPBE are single points on those structures. optB88-vdW is close kin to rev-vdW-DF2, so their agreement shows little, and RPBE has no dispersion, so it binds large fragments too weakly. A star marks what is adsorbed. Each fragment is alone in its cell on a clean face, where a film that grows is crowded and rough. Energies are electronic, with no zero-point energy unless they say so. The slab is Co30Si60, with its lowest 54 atoms held, in a cell of 1.21 nm² by 27.5 Å, with a dipole correction. Its k-mesh is 2×2 shifted for structures and 3×3 shifted for energies, which are extrapolated from a Gaussian smearing of 0.2 eV. Each energy had a search for lower electronic states. rev-vdW-DF2's also tested for a magnet, and the other methods have spin only where it found one. Wavenumbers are with the slab held still, so by the reduced mass the stretch of a bond to one of its atoms is too low, by up to about half where that atom is much the lighter. Reactants and products are each at their lowest found, and apart, from runs that aren't among those timed here. For a metal complex that any cycle doses, a whole silane, H2, O2, O3 and N2O, that is only among the forms in which it lands from the gas. Free molecules and solids were relaxed in rev-vdW-DF2 too, in cells and meshes of their own, and each method has one cutoff for them and the slab. Atoms count as bonded within 1.22 times the sum of their covalent radii plus 0.1 Å, and hollows of different stacking aren't told apart.", "search": "The learned potential PET-MAD began 36 scans and 80 guesses with the bonds half made, and refined the lowest. Another learned potential climbed from 32 copies of the lowest tops. DFT tried 4 of the lowest paths, and a lower one may exist. Moves between sites and conformers are taken to be faster than the step. One calculator jumped between all these structures, which is the likely cause of any warning on its trajectory's energy.", "known_errors": ["Against 15 barriers of small molecules on Ru, Rh, Ir and NiAl, derived from measurements (three are those of functionals that match molecular beams, one of them RPBE), the mean absolute error was 0.41 eV (46% of the mean size) in rev-vdW-DF2, 0.50 (55%) in r²SCAN+rVV10, 0.35 (39%) in optB88-vdW and 0.16 (18%) in RPBE. On average rev-vdW-DF2 put the 7 from the gas 0.56 eV (77%) too low, the 5 splittings on the surface 0.29 eV (31%) too low and the 3 recombinations 0.28 eV (22%) too high. In rev-vdW-DF2, 29 differences between them of over 0.2 eV (0.87 on average) were 58% off, and 86% had the right sign. So rev-vdW-DF2 missed our pass mark (0.2 eV and 25%, with differences under 50% off and 85% right in sign). RPBE met it. Trends between faces are barely tested. No measured case had a halogen, a precursor or a large ligand, or was on Mo or a silicide.", "A random 162 steps were searched again on PET-MAD alone, about three times as hard and from another seed. In rev-vdW-DF2 its top was over 0.1 eV lower (about 14% of a typical barrier) in 24, and that much higher in 11. Only 10 of the lower ones were converged saddles that lead to the products, and those were at most 0.5 eV lower.", "As a test of the program alone, VASP made r²SCAN+rVV10 single points on the same structures for 1099 steps of smaller fragments without spin. Its barriers differed from our DFT code's by a mean 0.004 eV (0.6% of their mean size), and by at most 0.03."], "outcome": "On the lowest proposed path DFT couldn't converge this step's saddle, so the barrier is only an estimate, which may be too high or too low. The top is no stationary point: DFT relaxed it with its reacting coordinates held where PET-MAD's path was highest, and with springs on any other bond within the adsorbate that was about to part. ", "reaction_energy_eV": {"rev-vdW-DF2": -0.89, "r²SCAN+rVV10": -0.94, "optB88-vdW": -0.84, "RPBE": -0.81, "range": "0.13 eV, 15% of their mean size (0.10 eV without RPBE)", "signs": "agree"}, "in_rev-vdW-DF2": {"apart": {"SiFI3*": "I to 1 Co (×2)", "F*": "F to 1 Si", "SiI3*": "I to 1 Co; Si to 1 Co and 1 Si; I to 1 Si"}, "at_the_top": {"bonds_to_the_slab_Å": {"I3–Co(s)": [2.69], "I5–Co(s)": [2.69]}, "own_bonds_Å": {"F1–Si2": 1.61, "Si2–I3": 2.5, "Si2–I4": 2.44, "Si2–I5": 2.5}, "bader_charge_e": 0.1, "bader_charges_e": {"F1": -0.85, "Si2": 1.89, "I3": -0.28, "I4": -0.39, "I5": -0.28}, "work_function_eV": {"clean": 5.09, "with_it": 4.61}, "d_band_centre_of_the_bonded_atoms_when_clean_eV": -1.17, "largest_move_of_a_slab_atom_Å": 0.17, "wavenumbers_cm-1": "15 24 26 36 60 64 70 75 106 157 164 186 362 394 818", "structure_Å": "F1 0.00 0.00 5.32; Si2 0.31 0.11 3.74; I3 -0.03 -2.17 2.77; I4 2.59 0.90 3.36; I5 -1.37 1.70 2.78; Co(s) 0.33 -1.86 0.12; Co(s) -0.92 1.68 0.12"}}, "notes": ["SiFI3* is taken as it lands from the gas, with no full bond from its Si to the slab. A form with one may be much lower, and may be the one in which it lands on another face.", "Past the top further bonds part, to give SiI* + F* + 2 I*, so the path doesn't end at the equation's products, and any backward rate follows only from detailed balance.", "In RPBE the reactant lies above the free molecule at this structure, so that method's rates here mean little."], "run_times": ["a search for a fragment's poses with the learned potential PET-MAD (95 atoms): 1,258 s on 16 vCPUs (Intel Xeon).", "a search for a step's saddles with the learned potential PET-MAD (95 atoms): 5,276 s on 16 vCPUs (AMD EPYC).", "rev-vdW-DF2 search for a saddle and its ends in our DFT code, with the learned potential PET-MAD choosing the steps (95 atoms): 5,934 s on 16 vCPUs (AMD EPYC).", "rev-vdW-DF2 relaxation of a slab in our DFT code (90 atoms): 25 s on 16 vCPUs (AMD EPYC).", "rev-vdW-DF2 single point on a slab in our DFT code, with a search for lower electronic states, 3 runs (90 to 95 atoms): 54 to 509 s each on 16 vCPUs (AMD EPYC, Intel Xeon).", "r²SCAN+rVV10 single point on a slab in our DFT code, with a search for lower electronic states, 2 runs (90 to 95 atoms): 218 to 262 s each on 16 vCPUs (AMD EPYC, Intel Xeon).", "optB88-vdW single point on a slab in our DFT code, with a search for lower electronic states, 2 runs (90 to 95 atoms): 55 to 86 s each on 16 vCPUs (AMD EPYC).", "RPBE single point on a slab in our DFT code, with a search for lower electronic states, 2 runs (90 to 95 atoms): 56 to 65 s each on 16 vCPUs (AMD EPYC, Intel Xeon).", "searches for saddles and their ends with a learned potential, and not DFT (95 atoms): 24 s on one shared H100.", "rev-vdW-DF2 force constants of an adsorbate by finite differences in our DFT code (95 atoms): 884 s on 16 vCPUs (Intel Xeon)."]}